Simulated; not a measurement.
{"formula": "BaVAs2O8", "space_group": "P2_1/c", "property": "surface energy and band edges", "of": {"face": "(1 1 0)", "termination": "Ba, with O at 0.24 Å beneath it as cut"}, "method": {"name": "r²SCAN+U (U = 1 eV on V) on a slab, with HSE06 for the band edges that are marked so", "program": "dft", "known_error": "Magnets with a gap are untested, and on ten faces of other crystals ionisation energies were on average 0.8 eV too low in r²SCAN and 0.4 eV off in HSE06, and up to 1.7 and 1.1 too low. No slab in those tests had a U."}, "notes": ["The slab was started in the crystal's magnetic order, and no other was tried at the face.", "The band edges are the crystal's own, and leave out the face's states in the gap.", "The moments are sizes, for each element's outermost atoms, however deep those lie. Each is within a sphere whose radius is about 0.4 of its atom's shortest bond, so a change in that bond at the face changes the value by that alone.", "The cut breaks 14.6 Ba–O (2.66 to 3.28 Å) and 1.8 V–O (2.02 Å) bonds per nm², besides 1.8 Ba–O (3.40 Å) contacts, for the two new faces together.", "In the slab's middle, the orbitals that have a U started from the crystal's own filling. Near its faces they went on from a thinner slab's, which had started from that too. The free atoms were slightly shaken. The outer ions' other fillings weren't searched, and one may lie lower.", "The slab is bare and stoichiometric. A learned potential (PET-OMat) chose its cut and starting positions, from which r²SCAN+U relaxed it, with its middle held. A reconstruction may have been missed.", "The remaining notes are on the crystal's structure and ground state.", "A real form can lie above another if it is made at high pressure or temperature. DFT can also misrank two forms, as r²SCAN puts rutile above anatase, and hcp Co above bcc.", "r²SCAN+U can choose the wrong magnetic order, or give one to a crystal that really has none.", "A U can give moments to a compound with one d electron that really has none, as it does the metal SrVO₃, and VO₂, whose ions really pair."], "caution": "Some of these results are doubtful; see the notes after them.", "structure": {"cell": {"a": 7.58, "b": 14.676, "c": 6.781, "beta": 115.24}, "sites": [["Ba", "4e", 0.1794, 0.1222, 0.2132], ["V", "4e", 0.4807, 0.6498, 0.7006], ["As", "4e", 0.1678, 0.6814, 0.8984], ["As", "4e", 0.279, 0.5368, 0.2777], ["O", "4e", 0.0436, 0.1962, 0.8105], ["O", "4e", 0.1138, 0.6093, 0.076], ["O", "4e", 0.1511, 0.5124, 0.4169], ["O", "4e", 0.242, 0.7176, 0.5232], ["O", "4e", 0.3562, 0.6213, 0.8892], ["O", "4e", 0.3445, 0.0442, 0.6467], ["O", "4e", 0.3666, 0.2295, 0.6816], ["O", "4e", 0.4808, 0.5987, 0.43]], "relaxed_in": "r²SCAN+U (U = 1 eV on V)", "starting_structure": "a measured one from the Crystallography Open Database", "slab": {"atoms": 144, "thickness_A": 18.6, "surface_cell": {"a": 6.78, "b": 16.52, "gamma": 101.3}}}, "values": {"surface_energy_J_per_m2": 0.48, "ionisation_energy_eV": 5.77, "electron_affinity_eV": 3.26, "ionisation_energy_hse06_eV": 6.83, "electron_affinity_hse06_eV": 2.68, "gap_at_face_eV": 2.09, "filled_surface_states_above_valence_top_eV": 0.17, "empty_surface_states_below_conduction_bottom_eV": 0.25, "tensile_surface_stress_averaged_over_directions_N_per_m": 0.1, "outer_atoms_move_out_from_slab_middle_A": {"Ba": -0.7}, "moment_within_spheres_of_topmost_atoms_μB": {"V": 0.69}, "their_moment_within_spheres_in_the_crystal_μB": {"V": 0.7}}, "ground_state": {"method": "r²SCAN+U", "program": "dft", "energy_above_hull_meV_per_atom": 9, "magnetic_order": "antiferromagnetic", "kind_of_order_is_decided_in_this_method": false}, "notes_on_the_results": {"notes": ["In HSE06 the crystal and the slab may have their open shells in different states, so its band edges are less sure.", "The remaining notes are on the crystal's structure and ground state.", "The crystal lies 9 meV per atom above another structure of this formula, one from Alexandria in space group C2/m.", "The magnetic order is undecided, since the lowest states are too close to rank with confidence.", "The gap depends on the order: in r²SCAN+U and on the same k-points, another state, with a net moment of 0.5 μB per formula unit, has a gap that is 0.13 eV narrower."]}, "run_times": {"this_property": ["The learned potential PET-OMat, first guess at the structure, which DFT may not use (48 atoms): 16 s on 4 vCPUs (AMD EPYC).", "The learned potential PET-OMat, screening and relaxations of candidate slabs, 4 runs: from 3.5 min (at most 96 atoms, 1 face) to 31 min (at most 200 atoms, 6 faces) on 16 vCPUs (AMD EPYC), summing to 58 min.", "r²SCAN+U relaxation in a fixed cell, 9 runs (spin-polarised): from 84 s (48 atoms, 18 k-points, 7 steps) to 9.5 min (144 atoms, 6 k-points, cell with vacuum, 7 steps) on 16 vCPUs (AMD EPYC), summing to 35 min.", "r²SCAN+U single point, 12 runs (spin-polarised): from 21 s (48 atoms, 4 k-points, cell with vacuum) to 4.2 min (144 atoms, 6 k-points, cell with vacuum) on 16 vCPUs (AMD EPYC), summing to 18 min.", "r²SCAN+U single point with band energies, 4 runs (spin-polarised): from 24 s (48 atoms, 12 k-points, bands at 1 k-point) to 10 min (144 atoms, 6 k-points, bands at 17 k-points, cell with vacuum) on 16 vCPUs (AMD EPYC), summing to 25 min.", "HSE06 single point with band energies (48 atoms, 12 k-points, bands at 2 k-points, spin-polarised): 1.8 min on 32 vCPUs (AMD EPYC).", "HSE06 single point, 2 runs (96 atoms, 2 k-points, spin-polarised, cell with vacuum): 44 to 51 min each on 32 vCPUs (AMD EPYC).", "HSE06 single point (48 atoms, 4 k-points, spin-polarised, cell with vacuum): 43 min on 16 vCPUs (AMD EPYC).", "Together these used 100 vCPU-hours.", "These runs were for 3 cuts of its faces together."]}}